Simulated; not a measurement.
{"formula": "Ru2HfSi", "space_group": "Fm-3m", "property": "point defect", "of": {"defect": "Al on Si's site"}, "method": {"name": "r²SCAN supercell at one k-point, searched from several starting structures in PBEsol, corrected for its size, and set against HSE06's band edges", "program": "VASP 6.6.1, with our DFT code for the band edges and the permittivity, and pydefect 0.10.1 for the correction", "known_error": "Twenty-four acceptors' levels were 0.26 eV from measured ones on average, and mostly too deep; formation energies were 0.5 eV off for Schottky and Frenkel pairs, nearly all in halides, and a like calculation of neutral oxygen vacancies was 0.8 eV off."}, "notes": ["Charges from +1 to −1 were calculated, in a supercell of 52 atoms whose images lie 9.7 Å apart. There, at one mean-value k-point, away from Γ, VASP relaxed eight defect structures with PBEsol, and then, with r²SCAN, the best at each charge that the defect held. A relaxation stops, often at its first step in the second functional, once it is predicted to gain under 4 meV more in the first or 8 meV in the second, and that gain is counted. One that runs out of steps may have up to 50 meV left. The size correction (after Kumagai and Oba) uses a static permittivity of 54. Across a direct gap of only 0.43 eV that permittivity may be too large, and so the correction too small.", "This method can miss carriers that trap themselves on low-spin Co in its oxides, so it may miss one on Ru here, and a shallow level may in truth be deep.", "Only the nearest neighbours are listed, so longer bonds may be left out.", "The remaining notes are on the crystal's structure and ground state.", "In an intermetallic compound, boride, carbide or silicide of a transition metal, the gap in r²SCAN can be too wide as well as too narrow."], "caution": "Some of these results are doubtful; see the notes after them.", "values": {"host_band_gap_eV": 0.84, "stable_charges": [0, -1], "transition_levels": [{"charges": "0/-1", "above_valence_band_eV": 0.0, "below_conduction_band_eV": 0.84, "kind": "shallow acceptor"}], "formation_energy_with_fermi_level_at_valence_band_top_eV": {"0": -0.67, "-1": -0.67}, "formation_energy_with_fermi_level_in_mid_gap_eV": -1.09, "growth_for_these_energies": {"favours_the_defect": "most", "chemical_potentials_from_elements_at_0_K_eV": {"Al": -1.48, "Si": -1.6}, "in_equilibrium_with": ["solid Ru₃Al₂Si from Alexandria", "solid Hf₃Ru₄Al (structure by analogy)"]}}, "structure": {"cell": {"a": 6.146}, "sites": [["Ru", "8c", 0.25, 0.25, 0.25], ["Hf", "4a", 0, 0, 0], ["Si", "4b", 0.5, 0.5, 0.5]], "relaxed_in": "r²SCAN", "starting_structure": "a calculated one from the Open Quantum Materials Database"}, "ground_state": {"method": "r²SCAN", "program": "our DFT code", "energy_above_hull_meV_per_atom": 0, "magnetic_order": "none"}, "notes_on_the_results": {"notes": ["Its formation energy is below zero at every Fermi level, so either the crystal takes up this defect in bulk, or a competing phase that would limit it isn't listed.", "Aligned by the mean electrostatic potential, HSE06's valence-band top lies 0.17 eV below r²SCAN's, and its conduction-band bottom 0.32 eV above r²SCAN's, whose gap is 0.35 eV with the supercell's settings. These values leave out spin–orbit coupling, which narrows the ground state's gap by 0.04 eV. Unless it is said below, a deep level stays put while those edges move, so its depth changes by that edge's shift.", "The level (0/−1) is shallow: no deeper state of its hole was found by a search that began in PBEsol, and a hydrogen-like model with a calculated band mass of 0.22 free-electron masses binds it by under 0.01 eV.", "At a charge of −1, it has 8 Ru at 2.69 Å and 6 Hf at 3.07 Å, where Si had 8 Ru at 2.66 Å and 6 Hf at 3.07 Å."]}, "run_times": {"this_property": ["Our DFT code, r²SCAN single point (4 atoms, 6×6×6 k-mesh): 5 s on 4 vCPUs (Intel Xeon).", "Our DFT code, HSE06 single point (4 atoms, 6×6×6 k-mesh): 8 s on 16 vCPUs (Intel Xeon).", "Our DFT code, r²SCAN single point with band energies (4 atoms, 7×7×7 k-mesh, bands at 4 k-points): 5 s on 4 vCPUs (Intel Xeon).", "Our DFT code, r²SCAN DFPT Γ-point phonons, permittivity and Born charges with their ground state (4 atoms, 9×9×9 k-mesh, 14×14×14 k-mesh for the density and further k-points of its own for the field's response): 35 s on 4 vCPUs (AMD EPYC).", "pydefect, finite-size charge corrections, 7 runs: 2 s each on 4 vCPUs (AMD EPYC), summing to 14 s.", "Its runs, timed or not, include those on the perfect crystal, and any on an element, but not those behind its hull of competing phases."]}}